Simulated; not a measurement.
{"formula": "MgCoF5", "space_group": "C2/c", "property": "dielectric response", "method": {"name": "r²SCAN+U (U = 2.3 eV on Co) finite displacements for the vibrations and the Born charges, by forces and Berry phases, and HSE06 perturbation theory for the electronic permittivity, at 0 K, in its magnetic order and averaged over that order's domains", "program": "dft", "known_error": "In our tests of this method on magnetic insulators in which HSE06 gave a value, most of them with a U, the electronic permittivity was typically 5% from the measured one (12 crystals, whose mean errors reached 10%), and the static one typically 7% (15, many measured at room temperature, whose mean errors reached 21%)."}, "notes": ["Perturbation theory here doesn't take r²SCAN with spin, so the electronic permittivity is HSE06's, on the same structure.", "The indices and the reflectance, at normal incidence, hold well below the gap and above the vibrations, and the polarisability is by Clausius and Mossotti's relation. A single permittivity is a mean over directions, and the single index and the reflectance follow from the mean electronic permittivity. The principal indices are listed lowest first, and the birefringence is their spread.", "Tensors have x along a and y in the plane of a and b, and a Born tensor is that of the atom at its site's listed position, with a row for each direction of the field. An element's sites are numbered in the structure's order.", "The listed frequencies are harmonic, at Γ and transverse, with each degenerate set given once. Stability away from Γ wasn't calculated.", "The remaining notes are on the crystal's structure and ground state.", "In our tests on five chlorides and bromides, the gap in r²SCAN with a U was up to 1.5 eV too narrow. We have tested no fluoride, whose gap may be several eV too narrow.", "r²SCAN+U can choose the wrong magnetic order, or give one to a crystal that really has none."], "caution": "Some of these results are doubtful; see the notes after them.", "structure": {"cell": {"a": 8.385, "b": 6.11, "c": 7.275, "beta": 116.06}, "sites": [["Mg", "4e", 0, 0.4682, 0.25], ["Co", "4a", 0, 0, 0], ["F", "4e", 0, 0.1259, 0.25], ["F", "8f", 0.0223, 0.3072, 0.955], ["F", "8f", 0.2413, 0.0366, 0.6326]], "relaxed_in": "r²SCAN+U (U = 2.3 eV on Co)", "starting_structure": "a calculated one from the Materials Project"}, "values": {"static_permittivity": null, "electronic_permittivity": 2.32, "ionic_permittivity": null, "refractive_index": 1.52, "principal_refractive_indices": [1.488, 1.518, 1.56], "birefringence": 0.071, "reflectance_below_the_gap": 0.043, "electronic_polarisability_Å3_per_formula_unit": 6.1, "static_permittivity_tensor": null, "electronic_permittivity_tensor": [[2.38, 0, 0.09], [0, 2.3, 0], [0.09, 0, 2.27]], "born_charges_e": [{"site": "Mg", "mean": 2.4, "tensor": [[2.54, 0, 0.16], [0, 2.46, 0], [0.24, 0, 2.2]]}, {"site": "Co", "mean": 3.18, "tensor": [[3.35, -0.23, 0.21], [-0.03, 3.05, 0.02], [0.18, 0.27, 3.16]]}, {"site": "F1", "mean": -1.11, "tensor": [[-0.83, 0, 0.51], [0, -0.89, 0], [0.5, 0, -1.63]]}, {"site": "F2", "mean": -1.12, "tensor": [[-0.79, -0.19, 0.11], [-0.12, -1.64, 0.19], [0.1, 0.18, -0.94]]}, {"site": "F3", "mean": -1.11, "tensor": [[-1.74, -0.13, -0.55], [-0.07, -0.68, -0.05], [-0.56, -0.04, -0.93]]}], "infrared_active_frequencies_cm-1": [9, 129, 151, 169, 171, 196, 209, 218, 236, 262, 263, 293, 308, 341, 407, 427, 462, 493, 515, 591, 611], "permittivity_that_each_adds": null, "other_optical_frequencies_cm-1": [51, 79, 93, 105, 173, 224, 242, 255, 287, 287, 334, 342, 357, 463, 474, 493, 607, 637], "highest_polar_longitudinal_frequency_cm-1": 736}, "ground_state": {"method": "r²SCAN+U", "program": "dft", "energy_above_hull_meV_per_atom": 37, "magnetic_order": "antiferromagnetic"}, "notes_on_the_results": {"notes": ["The static permittivity is too unsure to count as a result. A polar vibration, at 9 cm⁻¹, is too near zero to tell whether the crystal would distort, since for such a vibration a real frequency under 28 cm⁻¹ can't be told from an imaginary one. As calculated, the static permittivity would be 7.53 along b, and from 6.01 to 456 in the plane of a and c, with a mean of 157. The polar vibrations' mean frequency, weighted by what each adds and taken over inverse squares, is only roughly 9 cm⁻¹.", "The lowest optical vibration's kinetic energy is 64% F, 18% Co and 18% Mg, and the highest one's 91% F.", "The structure's symmetry forbids piezoelectricity.", "For comparison, the crystal was relaxed again and calculated wholly in PBEsol, with a U of 3.32 eV on Co. Its volume there is 1.7% larger, and its space group is P-1. Its gap on the k-mesh is then 1.74 eV. That gives a mean electronic permittivity of 2.71 and a static one of 7.99, with the lowest vibration at 53 cm⁻¹. That relaxation, and any run in PBEsol with phonons or Berry phases, count in this record's times, but not in its values."]}, "run_times": {"this_property": ["r²SCAN+U finite-difference Γ-point phonons with their ground state (28 atoms, 60 k-points, spin-polarised): 49 min on 16 vCPUs (Intel Xeon).", "r²SCAN+U single point with Berry-phase polarisation, 43 runs (28 atoms, 72 k-points, spin-polarised): 18 to 54 s each on 16 vCPUs, summing to 28 min.", "HSE06 single point (28 atoms, 18 k-points, spin-polarised): 7.0 min on 16 vCPUs (AMD EPYC).", "HSE06 DFPT permittivity and Born charges with their ground state (28 atoms, 18 k-points, further k-points of its own for the field's response, spin-polarised): 3.9 min on 32 vCPUs (AMD EPYC).", "PBEsol+U single point, 3 runs (28 atoms, spin-polarised): from 10 s (30 k-points) to 25 s (120 k-points) on 16 vCPUs (AMD EPYC), summing to 46 s.", "PBEsol+U search for the lowest filling of the orbitals (28 atoms, 8 k-points, spin-polarised, light settings): 13 s on 4 vCPUs (AMD EPYC).", "PBEsol+U relaxation (28 atoms, 30 k-points, spin-polarised, 10 steps): 26 s on 16 vCPUs (AMD EPYC).", "PBEsol+U single point with band energies, 2 runs (28 atoms, 120 k-points, spin-polarised): 32 s (bands at 75 k-points) and 42 s (bands at 116 k-points) on 16 vCPUs (AMD EPYC).", "PBEsol+U DFPT Γ-point phonons, permittivity and Born charges with their ground state (28 atoms, 60 k-points, further k-points of its own for the field's response, spin-polarised): 4.4 min on 16 vCPUs (AMD EPYC).", "Together these used 26 vCPU-hours."]}}